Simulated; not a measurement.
{"formula": "K8As2Se", "space_group": "Immm", "property": "electric field gradients and quadrupole couplings", "method": {"name": "r²SCAN+rVV10", "program": "dft", "known_error": "In our tests on 74 crystals, 83 quadrupole couplings of various elements lay typically 10% from the measured ones, and within 25% four times in five, though small ones can be far off."}, "notes": ["The gradients are for atoms at rest. Vzz is the tensor's principal value of largest size. A coupling is the size of eQVzz/h, for the isotope's tabulated quadrupole moment Q (Stone, IAEA, INDC(NDS)-0833, 2021). A site's number counts its element's sites in the structure's order."], "caution": "Some of these results are doubtful; see the notes after them.", "structure": {"cell": {"a": 5.573, "b": 7.868, "c": 16.837}, "sites": [["K", "4g", 0, 0.2762, 0], ["K", "4i", 0, 0, 0.1856], ["K", "8l", 0, 0.236, 0.3493], ["As", "4j", 0.5, 0, 0.321], ["Se", "2b", 0, 0.5, 0.5]], "relaxed_in": "r²SCAN+rVV10", "starting_structure": "a calculated one from the Alexandria database"}, "values": {"sites": {"K1": {"Vzz_1e21_V_per_m2": -1.48, "asymmetry": 0.24, "isotope": "39K", "quadrupole_coupling_size_MHz": 2.16, "highest_NQR_line_MHz": 1.09}, "K2": {"Vzz_1e21_V_per_m2": 1.23, "asymmetry": 0.25, "isotope": "39K", "quadrupole_coupling_size_MHz": 1.79, "highest_NQR_line_MHz": 0.906}, "K3": {"Vzz_1e21_V_per_m2": -0.62, "asymmetry": 0.9, "isotope": "39K", "quadrupole_coupling_size_MHz": 0.898, "highest_NQR_line_MHz": 0.506}, "As": {"Vzz_1e21_V_per_m2": -4.05, "asymmetry": 0.03, "Vzz_axis": "along a", "isotope": "75As", "quadrupole_coupling_size_MHz": 30.5, "highest_NQR_line_MHz": 15.2}, "Se": {"Vzz_1e21_V_per_m2": 6.34, "asymmetry": 0.24}}}, "ground_state": {"method": "r²SCAN+rVV10", "program": "dft", "energy_above_hull_meV_per_atom": 14, "magnetic_order": "none"}, "notes_on_the_results": {"notes": ["By Löwdin's projections, As's p orbital along the axis of Vzz holds 1.64 electrons, and the two across it 1.60 each on average. These counts move charge from anions to cations, so they compare only between sites with like neighbours, and to about 0.03 electron. In our tests an imbalance of under 0.2 electron followed the gradient poorly.", "Where the asymmetry is near 1, Vzz's sign and axis say little.", "The remaining notes are on the crystal's structure and ground state.", "At its size, the gap in r²SCAN+rVV10 is typically 20 to 40% too narrow, by our tests, and can be under half the real one."]}, "run_times": {"this_property": ["r²SCAN+rVV10 single point with electric field gradients (11 atoms, 120 k-points): 52 s on 4 vCPUs (Intel Xeon).", "r²SCAN+rVV10 single point (11 atoms, 120 k-points): 44 s on 4 vCPUs (Intel Xeon).", "Together these used 6.4 vCPU-minutes."]}}